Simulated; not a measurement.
{"formula": "NH6AsO4", "space_group": "I-42d", "property": "the electronic and static permittivities, Born charges and optical vibrations at Γ", "method": {"name": "the dielectric response, starting from the crystal as relaxed in r²SCAN+D4", "program": "our DFT code", "run_in": "r²SCAN+D4", "as_run": ["Our DFT code calculated the response to a field by perturbation theory in r²SCAN, and the vibrations at Γ from displacements in r²SCAN+D4, for the relaxed crystal."], "by_quantity": ["birefringence: r²SCAN, of the electrons alone, at long wavelengths; in size", "electronic permittivity: r²SCAN", "refractive index: r²SCAN, of the electrons alone, at long wavelengths"], "in_general": "Perturbation theory gives the electronic permittivity and, except in most magnets, the Born charges. Where it can't take the ground state's functional, another stands in. Harmonic vibrations give the ions' part. Against measurements, r²SCAN's electronic permittivity was typically 5% off (HSE06's 2%), at worst 31% high or 66% low, and the top frequency 3%. Across 120 crystals, r²SCAN's static permittivity was typically 4% off below 20, and 21% above. Our DFT code gives the electrons' response and force constants. A repeat uses VASP. Our own scripts take slopes where runs give only forces or Berry phases, impose symmetry and sum rules, find the modes, and apply Gonze and Lee's formulas.", "caveats": ["In the real crystal, the H of each of the shortest hydrogen bonds lies in one of two places at random. Here it lies midway between them."]}, "notes": ["Our DFT code calculated the response to a field by perturbation theory in r²SCAN, and the vibrations at Γ from displacements in r²SCAN+D4, for the relaxed crystal."], "caution": "Some of these results are doubtful; see the notes after them.", "values": {"electronic_permittivity": "2.49 (in r²SCAN)", "static_permittivity": null, "refractive_index": "1.578 (in r²SCAN)", "birefringence": "0.09 (in r²SCAN)", "lowest_optical_vibration_at_Γ_in_cm⁻¹": -711, "highest_vibration_at_Γ_without_the_longitudinal_shift_in_cm⁻¹": 3299, "highest_vibration_at_Γ_with_the_longitudinal_shift_in_cm⁻¹": 3346}, "structure": {"cell": {"a": 7.571, "c": 7.673}, "sites": [["N", "4a", 0, 0, 0], ["H", "8d", 0.3441, 0.25, 0.125], ["H", "16e", 0.0192, 0.6106, 0.3255], ["As", "4b", 0, 0, 0.5], ["O", "16e", 0.0913, 0.6608, 0.8736]], "relaxed_in": "r²SCAN+D4", "starting_structure": "a calculated one from the Materials Project"}, "notes_on_the_results": {"notes": ["Electronic permittivity ε∞, with the ions held: 2.58 in the plane of a and b and 2.30 along c, with a mean of 2.49. Well below the gap and above the vibrations, the mean gives a refractive index of 1.578, and the birefringence is 0.090, with the lower index for a field along c.", "Born charges in e, as means over directions: N −0.73, H1 +1.07 (principal values +0.18, +0.19 and +2.84), H2 +0.52 (principal values +0.22, +0.30 and +1.05), As +3.15, O −1.66 (principal values −2.56, −1.53 and −0.89).", "The static permittivity is too unsure to count as a result. A vibration at Γ is imaginary, at 711i cm⁻¹, so in r²SCAN+D4 the crystal would distort, unless zero-point motion or heat holds it. The ions' response holds only at a minimum. Moving the atoms along the vibration at 711i cm⁻¹ would lower the space group to Cc or C2, or further, depending on how its components are combined. From the electrons and the real vibrations alone, the static permittivity would be 8.91 in the plane of a and b and 4.37 along c, with a mean of 7.40.", "Optical vibrations at Γ, without the longitudinal shift, run from 711i to 3299 cm⁻¹, and number 69. Other imaginary ones lie at 708i cm⁻¹. The lowest one's kinetic energy is 75% H, 13% O and 11% As, and the highest one's 91% H. With the field that a long polar wave brings, the highest frequency in any direction is 3346 cm⁻¹.", "By site, the lowest vibration's kinetic energy is 73% H1, 13% O and 11% As."], "on_the_method": {"caveats": ["The static permittivity is too unsure to count as a result. A vibration at Γ is imaginary, at 711i cm⁻¹, so in r²SCAN+D4 the crystal would distort, unless zero-point motion or heat holds it.", "Other imaginary ones lie at 708i cm⁻¹."]}}, "run_times": {"this_calculation": ["Our DFT code, r²SCAN+D4 finite-difference Γ-point phonons with their ground state (24 atoms, 45 k-points): 92 s on 16 vCPUs (AMD EPYC).", "Our DFT code, r²SCAN DFPT permittivity and Born charges with their ground state (24 atoms, 45 k-points, 144-point k-mesh for the field's response in a reduced basis): 79 s on 16 vCPUs (AMD EPYC).", "Together these used 46 vCPU-minutes."]}}